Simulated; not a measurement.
{"formula": "BaCaIr2Si2", "space_group": "P4mm", "property": "optical response and colour of a metal", "method": {"name": "r²SCAN+rVV10", "program": "dft", "known_error": "In our tests on 21 metals, its reflectance near 633 nm missed the measured one by 4 percentage points in the median, but by 19 to 28 in copper, TiN and AuAl₂, and in an earlier test by 38 in VN."}, "notes": ["The spectrum is that of independent particles, without local fields or spin–orbit coupling. The free electrons' damping isn't calculated, but taken as 0.1 eV. The transitions between bands are smeared by 0.1 eV, and their lifetimes, which would smooth peaks and dips, are left out.", "A reflectance is a flat surface's at normal incidence, and the colour is that of its mirror reflection in daylight. They and ε are means over polarisations. The film is free-standing and has that mean ε, and the sunlight is AM1.5G. The sphere is far smaller than the wavelength, and a value for a range is a mean over photon energy. The dip is the lowest clear local minimum from 390 to 750 nm, and its place is only rough.", "These are the figures of the magnetic order that is given, and can change much with that order. The plasma energy and colour can be far off if the moments are false.", "The lowest plasmon is taken as the first energy at which ε₁ rises through zero with an ε₂ under 2, or under 5 if that zero is sharp. The strongest peak of energy loss can lie far higher. Over 8 eV ε₁ often grazes zero, so the plasmon can be many eV wide, and another zero could have counted. Its energy hasn't been tested against measurement."], "caution": "The crystal's structure or ground state is in some doubt; see the notes after the results.", "values": {"unscreened_plasma_energy_of_free_electrons_eV": 2.89, "polarisation_of_plasmon_and_onset": "none, as they are those of the mean ε", "lowest_plasmon_eV": 11.85, "interband_onset_eV": null, "reflectance_percent": {"450 nm": 34, "550 nm": 43, "633 nm": 48, "650 nm": 49}, "permittivity_at_633_nm": {"ε1": 0.93, "ε2": 13}, "dip_in_reflectance": {"wavelength_nm": 400, "reflectance_percent": 30}, "interband_ε2": {"0.5 eV": 24, "0.75 eV": 21, "1 eV": 16, "1.25 eV": 15, "1.5 eV": 14, "2 eV": 13, "3 eV": 7.6, "5 eV": 5.4}, "colour_CIELAB": {"L*": 72, "a*": 0, "b*": 10, "C*": 10}, "sunlight_absorbed_by_an_opaque_piece_percent": 55, "daylight_through_a_10_nm_film_percent": 37, "width_of_hyperbolic_range_eV": 0.0, "absorption_of_a_small_sphere_in_water_um2_per_um3": {"400 to 700 nm": 21, "700 to 1350 nm": 6.7}, "mean_interband_ε2_from_800_to_2500_nm": 18}, "structure": {"cell": {"a": 4.091, "c": 8.419}, "sites": [["Ba", "1a", 0, 0, 0], ["Ca", "1b", 0.5, 0.5, 0.3781], ["Ir", "2c", 0.5, 0, 0.6549], ["Si", "1a", 0, 0, 0.5048], ["Si", "1b", 0.5, 0.5, 0.8011]], "relaxed_in": "r²SCAN+rVV10", "starting_structure": "a calculated one from the Open Quantum Materials Database"}, "ground_state": {"method": "r²SCAN+rVV10", "program": "dft", "energy_above_hull_meV_per_atom": 30, "magnetic_order": "ferromagnetic", "kind_of_order_is_decided_in_this_method": false}, "notes_on_the_results": {"notes": ["The free electrons' plasma energy is 2.89 eV (2.8 across c and 3.0 along c). The mean ε₁ first rises through zero at 0.69 eV, but with an ε₂ of 25 that is too damped to count as a plasmon. The lowest zero that is sharp, or has little loss, is the plasmon at 11.85 eV.", "Up to 8 eV, the mean ε₂ of the transitions between bands has local peaks of 25 at 0.6 eV and 11 at 3.4 eV. It is already over 1 at 0.3 eV, the lowest energy that is looked at, so no onset is given. A clear window, in which it stays under 1 just above the plasmon, is looked for only where the plasmon lies under 5 eV.", "At 633 nm, by axis, ε is 3.8 + 15i across c and −4.8 + 11i along c. Depending on the polarisation, it reflects 45% across c and 55% along c, a contrast of 10 points.", "Between 0.5 and 5 eV, a small sphere of it in water absorbs with its most prominent peak at 3.99 eV, where its cross-section for each volume is 45 μm² per μm³ and ε is −0.69 + 6.8i for the polarisation that absorbs most. By 5 eV that cross-section has risen further, to 64. The sphere's plasmon needs ε₁ near −3.5 and a small ε₂.", "From 0.61 eV to 2.58 eV, ε₁ is negative for one polarisation and positive for another, and that is the widest of several such stretches. But to count as hyperbolic it has to be larger in size than ε₂ in both, and no such range is 0.05 eV wide. Within that stretch it comes nearest at 2.20 eV, where ε is 5.4 + 14i across c and −3.1 + 6.0i along c.", "The remaining notes are on the crystal's structure and ground state.", "The magnetic order is undecided, since no order with opposed spins was tried. DFT often gives a metal weak moments that the real one lacks, so this one's may not be real."]}, "run_times": {"this_property": ["r²SCAN+rVV10 single point with independent-particle optics (6 atoms, 576 k-points, 92 bands, k·p interpolation between the k-points, spin-polarised): 2.9 min on 4 vCPUs (AMD EPYC)."]}}